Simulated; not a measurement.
{"formula": "GdGaI", "space_group": "P-3m1", "property": "magnetic ground state among collinear orders", "method": {"name": "r²SCAN+rVV10", "program": "dft", "known_error": "On compounds whose moments are Gd's in our tests, it told rightly whether a magnet has a net moment or is an antiferromagnet in 74 of 88, and gave a net moment to 14 of the 68 antiferromagnets. Its competing phases and elements may have used any of our builds. Put on one zero, their energies agreed within 0.13 meV per atom in nine of ten, but about one magnetic run in fifty ended in another state."}, "notes": ["The moments are spins alone, and a site's is that within a sphere whose radius is about 0.4 of its atom's shortest bond.", "The values with spin–orbit coupling rest on a further run, with no atom moved and the spins started along c. All the others leave it out.", "Without a U, r²SCAN+rVV10 can turn an insulating oxide or halide with moments into a metal."], "caution": "Some of these results are doubtful; see the notes after them.", "structure": {"cell": {"a": 4.187, "c": 11.518}, "sites": [["Gd", "2c", 0, 0, 0.1763], ["Ga", "2d", "1/3", "2/3", 0.0279], ["I", "2d", "1/3", "2/3", 0.6484]], "relaxed_in": "r²SCAN+rVV10", "starting_structure": "a calculated one from the Materials Project"}, "values": {"magnetic_order": "antiferromagnetic", "kind_of_order_is_decided_in_this_method": true, "net_moment_μB_per_formula_unit": 0.0, "site_moments_μB": {"Gd": [7.11, -7.11]}, "with_spin_orbit": {"sizes_of_spin_moments_μB": {"Gd": 7.09}}, "without_it_on_the_same_k_points": {"sizes_of_spin_moments_μB": {"Gd": 7.11}}, "list_of_orders": [{"order": "the ground state's order (spins opposed in none of the Gd–Gd pairs at 4.06 Å, 2/3 at 4.19 Å, 2/3 at 7.25 Å and all at 7.45 Å)", "energy_meV_per_magnetic_atom": -13.9}, {"order": "spins opposed in none of the Gd–Gd pairs at 4.06 Å, 2/3 at 4.19 Å, 2/3 at 7.25 Å and none at 7.45 Å", "energy_meV_per_magnetic_atom": -13.9}, {"order": "spins opposed in none of the Gd–Gd pairs at 4.06 Å, 2/3 at 4.19 Å, 1/3 at 7.25 Å and none at 7.45 Å", "energy_meV_per_magnetic_atom": -7.6}, {"order": "spins opposed in none of the Gd–Gd pairs at 4.06 Å, 2/3 at 4.19 Å, 1/3 at 7.25 Å and all at 7.45 Å", "energy_meV_per_magnetic_atom": -7.6}, {"order": "spins opposed in all of the Gd–Gd pairs at 4.06 Å, none at 4.19 Å, none at 7.25 Å and none at 7.45 Å", "energy_meV_per_magnetic_atom": -3.0}, {"order": "parallel spins", "energy_meV_per_magnetic_atom": 0}]}, "ground_state": {"method": "r²SCAN+rVV10", "program": "dft", "energy_above_hull_meV_per_atom": 0}, "notes_on_the_results": {"notes": ["By their coarse meshes of k-points, the list's energies can be several meV off.", "Spins are parallel out to 4.06 Å, and opposed in 2/3 of the Gd–Gd pairs at 4.19 Å and in 2/3 at 5.83 Å. The spins form (011) layers 1.2 to 2.2 Å apart, two up and two down.", "This is the lowest state found from 11 collinear starts. The list's distances and energies, per Gd, are from rougher runs with fewer k-points, on the structure relaxed from parallel spins. With the two compared states relaxed and with the full k-points, this state lies 13.4 meV per Gd below parallel spins. The list leaves out further states, from −2.8 up.", "r²SCAN+rVV10 can choose the wrong magnetic order in a metal."]}}